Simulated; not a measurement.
{"formula": "CaMn2O4", "space_group": "P-1", "property": "orbital make-up of the electronic states", "method": {"name": "r²SCAN+U (U = 1.7 eV on Mn), with Löwdin's projections of the states", "program": "our DFT code", "known_error": "In our tests on eleven compounds of Cr to Ni, VASP's U, which acts on other orbitals than our DFT code's, gave the d states 1 to 9 points more of the valence edge, in one made the lowest empty state another band's, and moved the d states' centre up by up to 0.4 eV and the anion's p down by up to 0.6 in the five where those were compared, while another choice of orbitals often changes a share by 10 to 60% of itself."}, "notes": ["Our DFT code projects the states on free atoms' orbitals, made orthogonal by Löwdin's method, and our own script averages over energy, so counts and shares are approximate.", "A shell's centre is the mean energy of the middle 80% of its filled states, over all its element's atoms, and its marks are the means around their 10% and 90% points. Its count includes its share of the bonds, so a formally empty shell has one too.", "What a shell has below the lowest energy that is counted, as in the 2s bands of N, O and F, is left out, so its count can be short.", "Energies are from the valence-band top, and states are counted down to −12 eV. A shell may have gaps between its marks, so its centre is a mean and needn't be a level. Weight in a distant band can pull a mark far out, and the centre too.", "The U lowers the filled states of the shell that it acts on and raises the empty ones, so these figures depend on its size.", "The shares of the highest filled and the lowest empty state are means over any states that are degenerate with them. Those within 0.3 eV can differ, since a flatter band nearby can outweigh that state.", "The rest of the states lies in shells that aren't named, such as most elements' outer s, or in no orbital, as between the atoms. Most metals' empty p shells aren't projected on, so their neighbours' counts and shares take in part of that weight.", "The empty d shell of Ca is projected on for the shares, and not for the counts.", "The d shell of Ca is wide enough to take in part of the neighbours' states, so its weight in the filled states can be too high.", "The remaining notes are on the crystal's structure and ground state.", "In our tests on oxides, the gap in r²SCAN with a U missed measured ones by 0.5 eV on average, and was about as often too wide as too narrow.", "r²SCAN+U can choose the wrong magnetic order, or give one to a crystal that really has none."], "caution": "The crystal's structure or ground state is in some doubt; see the notes after the results.", "values": {"filled_shells": {"Mn 3d": {"electrons_per_atom": 4.9, "centre_eV": -3.3, "lower_mark_eV": -5.3, "upper_mark_eV": -0.8}, "O 2p": {"electrons_per_atom": 5.1, "centre_eV": -2.96, "lower_mark_eV": -5.0, "upper_mark_eV": -1.0}}, "shares_within_0.3_eV_of_the_valence_band_top_percent": {"O 2p": 54, "Mn 3d": 40, "Ca 3d": 2, "the rest": 4}, "shares_within_0.3_eV_of_the_conduction_band_bottom_percent": {"Mn 3d": 54, "O 2p": 35, "Ca 3d": 4, "the rest": 7}, "shares_of_the_highest_filled_state_percent": {"O 2p": 56, "Mn 3d": 38, "Ca 3d": 1, "the rest": 4}, "shares_of_the_lowest_empty_state_percent": {"Mn 3d": 56, "O 2p": 32, "Ca 3d": 2, "the rest": 10}}, "structure": {"cell": {"a": 3.283, "b": 4.982, "c": 5.858, "alpha": 68.21, "beta": 80.29, "gamma": 82.44}, "sites": [["Ca", "1a", 0, 0, 0], ["Mn", "2i", 0.3056, 0.2812, 0.461], ["O", "2i", 0.1443, 0.4715, 0.6983], ["O", "2i", 0.4064, 0.0223, 0.285]], "relaxed_in": "r²SCAN+U (U = 1.7 eV on Mn)", "starting_structure": "a calculated one from the Alexandria database"}, "ground_state": {"method": "r²SCAN+U", "program": "our DFT code", "energy_above_hull_meV_per_atom": 65, "magnetic_order": "antiferromagnetic"}, "repeats": [{"of": "the analysis of the shells", "report": ["Our own script projected VASP's r²SCAN+U states of our DFT code's structure on free atoms' orbitals, made orthogonal by Löwdin's method, so counts and shares are approximate.", "VASP can't search for the lowest filling of the d orbitals, so it was started from the one that our DFT code found, and kept that.", "Filled states per atom, of the shells that this analysis covers, with their centre, and in brackets their mean energies around the 10% and the 90% mark: Mn 3d, 4.9 electrons at −3.14 eV (−5.22 to −0.76); O 2p, 5.2 electrons at −3.03 eV (−5.01 to −1.05).", "Energies are from the valence-band top, and states are counted down to −12 eV. A shell may have gaps between its marks, and a little weight in a distant band can pull either one far out.", "VASP's U acts on other orbitals than our DFT code's. In our tests on eleven crystals it gave the metal's d states 1 to 9 percentage points more of the valence edge, and in one the lowest empty state was another band's. It put the d states' centre up to 0.4 eV higher in the five where that was compared, and in two of those the anion's p centre 0.3 to 0.6 eV lower."]}, {"of": "the analysis of the band edges", "report": ["Our own script projected VASP's r²SCAN+U states of our DFT code's structure on free atoms' orbitals, made orthogonal by Löwdin's method, so counts and shares are approximate.", "VASP can't search for the lowest filling of the d orbitals, so it was started from the one that our DFT code found, and kept that.", "States within 0.3 eV of the valence-band top: 51% O 2p, 43% Mn 3d, 2% Ca 3d and 4% in other orbitals. The highest filled state itself is 54% O 2p, 41% Mn 3d, 1% Ca 3d and 4% in other orbitals.", "States within 0.3 eV of the conduction-band bottom: 56% Mn 3d, 33% O 2p, 4% Ca 3d and 7% in other orbitals. The lowest empty state itself is 58% Mn 3d, 30% O 2p, 2% Ca 3d and 10% in other orbitals.", "The analysis covers only Ca 3d, Mn 3d and O 2p, so any other shell, such as the s of Ca and Mn, counts among the other orbitals, however large its part.", "VASP's U acts on other orbitals than our DFT code's. In our tests on eleven crystals it gave the metal's d states 1 to 9 percentage points more of the valence edge, and in one the lowest empty state was another band's. It put the d states' centre up to 0.4 eV higher in the five where that was compared, and in two of those the anion's p centre 0.3 to 0.6 eV lower."]}], "notes_on_the_results": {"notes": ["The remaining notes are on the crystal's structure and ground state.", "The crystal lies 65 meV per atom above another structure of this formula, a measured one (COD 9012372) in space group Pbcm.", "The electrons with a U may settle in several states, and this is the lowest that a search found in this cell."]}, "run_times": {"this_property": ["Our DFT code, r²SCAN+U single point with density of states, 2 runs (7 atoms, 240 k-points, 2,244-point k-mesh for the density of states, spin-polarised): 52 s to 2.9 min each on 16 vCPUs.", "Of these, the runs added for the analysis of the shells (methods run: r²SCAN+U) used 14 vCPU-minutes.", "Of these, the runs added for the analysis of the band edges (methods run: r²SCAN+U) used 46 vCPU-minutes.", "A calculation may also rest on runs that weren't added for it."]}}